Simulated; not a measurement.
{"what": "The passage of one Hf atom through monolayer 1H-MoS₂ with one Mo vacancy.", "series": ["Metals through monolayer 1H-MoS₂ with one Mo vacancy (the metal changes)", "Hf through openings in monolayer 1H-MoS₂ (the opening changes)", "Hf through sheets with one metal vacancy (the sheet changes)"], "method": "Plane-wave PAW DFT in our DFT code, with a smooth cutoff about 450 eV, Gaussian smearing of 0.01 eV, a dipole correction and a search for lower electronic states at each minimum and top. Structures, and every value that names no other method, are from r²SCAN+rVV10 on Γ alone, at its own lattice constant. The values of HSE06+rVV10, rev-vdW-DF2, RPBE are single points at those structures, and not their own minima or saddles. HSE06's rVV10 has our DFT code's own fitted damping. RPBE has no dispersion. Each value under energies includes the change that r²SCAN+rVV10 gave on a Γ-centred 3×3 k-mesh. The periodic cell is neutral, with one guest, and the sheet free-standing, with no substrate, metal film or field. Energies are static, with no zero-point or thermal terms, and with collinear spin and no spin–orbit coupling.", "search": "The learned potential PET-MAD-S 1.6 proposed the structures: it dropped the atom on up to ten spots of each face (or of one, where they're alike) and put it at 16 random places in the sheet, all within 2.4 Å of the defect's middle. The minima and tops given here were then relaxed in r²SCAN+rVV10, with every atom free and the cell fixed, the tops by a climbing elastic band. The atom was also dropped into the widest channel in r²SCAN+rVV10 itself. The path is the lowest over all those hops, which may be joined through copies by symmetry. Hops that looked far lower than the highest weren't climbed. No path was tried on which the atom stays behind in place of one of the sheet's, so a lower route may exist.", "lab_check": "The barriers are unchecked, as we found no measured one for a metal's passage through a known opening. Against related measurements, mostly on supported sheets or bulk crystals, r²SCAN+rVV10 missed two of our marks. Taking a top under the free atom's energy plus 0.3 eV as passable, it gave 4 of 5 reported outcomes (3 of them inferred with DFT's help), but not the only one that was blocked, Au at bilayer silica. For K on graphene it gave a binding 46% (0.46 eV) stronger, and a height just over 7% lower, than those on graphite, against marks of 25% and 7%. It met our marks on 6 bond lengths in graphene's holes (1.2% off on average; 4 are EXAFS fits of N-doped carbon powders) and on adatoms' sites and magnetism (5 of 6 right, but not Co's site).", "known_errors": "The search can miss a lower path or minimum. A second one, with other random starts and twice the effort, moved 5 of 58 random cases' barriers by over 0.1 eV: one down by 0.4 eV (53%), and four up by 8 to 14%. Another learned potential led DFT to a barrier over 0.1 eV lower in 2 of 27 (by 4 to 5%), and to such a deeper minimum in 1 of 28 (by 7% of its binding). Cells about twice as large moved 10 barriers by 0.05 eV on average (1.5% of their mean, but 45% of the smallest), and their binding energies by up to 7%, though the cases that depend most on the k-mesh weren't among them. In 4 cases VASP, on the same structures, differed by up to 0.02 eV in the barrier (at most 8%) and up to 0.13 eV in the binding energy (29% of that one).", "definitions": "A minimum counts if the guest has pulled none of the sheet's atoms from its place and lies within 3.2 Å of the defect's axis, or else only where no other was found. A landing is the lowest such one that an atom dropped from that side relaxed into, which can lie within the sheet, or at which the proposed paths stopped at over 2.1 Å from the middle on that side, if the way from there has the same top. A barrier is the path's top over that landing, so it leaves out the energy to get away again afterwards. The binding energy is the free atom's and the empty sheet's, less that of the deepest minimum that counts, which needn't lie on the path. A height is over the sheet's middle plane, as that lies about the atom. The solid metal is hcp Hf.", "empty_sheet": {"cell": "Mo26S54", "unstrained_lattice_constant_A": 3.172, "faces_are_alike": true, "widest_straight_channel_radius_to_the_nuclei_A": 1.92, "cell_moment_muB": {"r²SCAN+rVV10": 0.0, "HSE06+rVV10": 0.0, "rev-vdW-DF2": 0.0, "RPBE": 0.0}, "highest_filled_and_lowest_empty_level_from_the_upper_vacuum_eV": {"r²SCAN+rVV10": [-5.96, -5.46], "HSE06+rVV10": [-6.27, -5.38]}, "about": "This is the lowest form that was found from starts near the plain cut. One whose atoms have hopped to other sites could be lower.", "largest_move_as_the_opening_relaxed_A": 0.09}, "free_atom_moment_muB": {"r²SCAN+rVV10": 2.0, "HSE06+rVV10": 2.0, "rev-vdW-DF2": 2.0, "RPBE": 2.0}, "outcome": "From above the atom relaxes as far as it does from below, so no barrier was found on the way in. What holds it back is the depth of its minimum. In r²SCAN+rVV10 the opening holds the atom 11.8 eV more tightly than the perfect sheet does, so getting away costs more than passing.", "energies": {"barrier_from_above_eV": {"r²SCAN+rVV10": 0.0}, "binding_energy_eV": {"r²SCAN+rVV10": 14.61, "HSE06+rVV10": 15.41, "rev-vdW-DF2": 13.78, "RPBE": 12.81}, "deepest_minimum_over_the_solid_metal_eV": {"r²SCAN+rVV10": -7.92}, "deepest_minimum_over_an_adatom_on_the_perfect_sheet_eV": {"r²SCAN+rVV10": -11.81, "HSE06+rVV10": -12.78, "rev-vdW-DF2": -11.17, "RPBE": -10.87}}, "agreement": {"binding_energy": "The 4 functionals span 2.60 eV (18% of r²SCAN+rVV10's value), and agree on the sign."}, "landing_from_above": {"height_A": -0.0, "nearest_neighbours_A": {"S": [2.49, 2.5, 2.5, 2.5, 2.51, 2.51], "Mo": [3.22, 3.22, 3.25, 3.25, 3.27, 3.27]}, "guest_hirshfeld_moment_muB": 0.0, "guest_bader_charge_e": 1.99, "largest_move_of_a_sheet_atom_A": 0.09, "cell_moment_muB": {"r²SCAN+rVV10": 0.0, "HSE06+rVV10": 0.0, "rev-vdW-DF2": 0.0, "RPBE": 0.0}, "highest_filled_and_lowest_empty_level_from_the_upper_vacuum_eV": {"r²SCAN+rVV10": [-6.06, -5.77], "HSE06+rVV10": [-6.31, -5.65]}}, "structures": {"about": "Cartesian positions in Å, from r²SCAN+rVV10, of the guest and of 24 of the sheet's atoms about its way.", "cell": [[14.276, 8.242, 0.0], [-14.276, 8.242, 0.0], [0.0, 0.0, 17.0]], "empty": ["Mo 3.17 -0.05 0.00", "S 4.79 -0.93 1.55", "S 4.79 -0.93 -1.55", "S -3.13 1.81 1.54", "S -3.13 1.81 -1.54", "S 1.66 -0.96 1.57", "S 1.66 -0.96 -1.57", "Mo -1.54 2.77 0.00", "S 0.00 1.92 1.57", "S 0.00 1.92 -1.57", "Mo 1.54 2.77 0.00", "S 3.13 1.81 1.55", "S 3.13 1.81 -1.55", "S 1.59 4.61 1.55", "S 1.59 4.61 -1.55", "Mo -1.63 -2.72 0.00", "S 0.00 -3.61 1.55", "S 0.00 -3.61 -1.55", "Mo 1.63 -2.72 0.00", "S 3.20 -3.68 1.55", "S 3.20 -3.68 -1.55", "Mo -3.17 -0.05 0.00", "S -1.66 -0.96 1.57", "S -1.66 -0.96 -1.57"], "landing_from_above": ["Hf 0.01 0.01 0.00", "Mo 3.23 -0.01 0.00", "S 4.80 -0.93 1.56", "S 4.80 -0.93 -1.56", "S -3.16 1.83 1.54", "S -3.17 1.83 -1.54", "S 1.68 -0.98 1.57", "S 1.68 -0.98 -1.57", "Mo -1.59 2.83 0.00", "S 0.00 1.95 1.57", "S 0.00 1.95 -1.57", "Mo 1.61 2.80 0.00", "S 3.17 1.83 1.55", "S 3.18 1.83 -1.55", "S 1.60 4.62 1.56", "S 1.60 4.63 -1.56", "Mo -1.65 -2.80 0.00", "S 0.00 -3.66 1.54", "S 0.00 -3.66 -1.54", "Mo 1.65 -2.79 0.00", "S 3.22 -3.70 1.56", "S 3.22 -3.70 -1.56", "Mo -3.25 -0.03 0.00", "S -1.69 -0.97 1.56", "S -1.69 -0.97 -1.56"]}, "run_times": ["relaxation with r²SCAN+rVV10 in our DFT code (3 atoms): 6 s on 8 vCPUs (AMD EPYC).", "starting structures, relaxed by the learned potential PET-MAD-S 1.6 (80 atoms): 63 s on 4 vCPUs (AMD EPYC).", "r²SCAN+rVV10 relaxations in our DFT code, with searches for lower electronic states, 24 runs (80 to 81 atoms): 99 to 1,214 s each on 16 vCPUs (AMD EPYC).", "a search for resting places and paths, by the learned potential PET-MAD-S 1.6 (81 atoms): 208 s on 8 vCPUs (AMD EPYC).", "single points in our DFT code, with searches for lower electronic states, by r²SCAN+rVV10, rev-vdW-DF2, RPBE, 3 runs (1 to 81 atoms): 75 to 1,573 s each on 16 vCPUs (AMD EPYC).", "HSE06+rVV10 single point in our DFT code, started from r²SCAN+rVV10's, with searches for lower electronic states, 3 runs (1 to 81 atoms): 18 to 59 s each on one H200.", "r²SCAN+rVV10 relaxation of the solid metal in our DFT code (2 atoms): 29 s on 8 vCPUs (AMD EPYC)."]}